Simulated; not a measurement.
{"formula": "Ba2Zn4Ga3Ge", "space_group": "P-4m2", "property": "plasma frequency and Fermi velocity", "method": {"name": "r²SCAN", "program": "The DFT code and BoltzTraP2 26.3.1", "known_error": "In our tests on 28 metals, its plasma frequencies missed the measured ones by 13% in the median and were mostly too high, most of all in the magnets Fe and FeSn, at 1.7 and 2.6 times the measured."}, "notes": ["BoltzTraP2 interpolated the bands from 1536 irreducible k-points. The sums over the Fermi surface are at 300 K, without spin–orbit coupling. The plasma frequency is Drude's, unscreened. All electrons are taken to have one mean free path λ, which isn't calculated. Correlations that make electrons heavier are left out."], "structure": {"cell": {"a": 4.484, "c": 10.89}, "sites": [["Ba", "2g", 0, 0.5, 0.2505], ["Zn", "1a", 0, 0, 0], ["Zn", "1b", 0.5, 0.5, 0], ["Zn", "2g", 0, 0.5, 0.6305], ["Ga", "1c", 0.5, 0.5, 0.5], ["Ga", "2g", 0, 0.5, 0.8739], ["Ge", "1d", 0, 0, 0.5]], "relaxed_in": "r²SCAN", "starting_structure": "a calculated one from the Alexandria database"}, "values": {"plasma_frequency_eV": 4.61, "rms_fermi_velocity_1e5_m_per_s": 6.37, "resistivity_times_mean_free_path_1e-16_ohm_m2": 15.4, "lowest_plasma_frequency_eV": 3.26, "highest_plasma_frequency_eV": 5.16, "resistivity_times_mean_free_path_along_best_axis_1e-16_ohm_m2": 12.3, "resistivity_times_mean_free_path_along_worst_axis_1e-16_ohm_m2": 30.8}, "ground_state": {"method": "r²SCAN", "program": "dft", "energy_above_hull_meV_per_atom": 67, "magnetic_order": "none"}, "notes_on_the_results": {"notes": ["The plasma frequency is 5.16 eV in the ab plane and 3.26 along c, with a root mean square of 4.61. On their own k-mesh, these sums have 0.44 states per eV and atom at the Fermi level.", "The resistivity times λ is 12.3 × 10⁻¹⁶ Ω m² in the ab plane and 30.8 along c, with a harmonic mean of 15.4."]}, "run_times": {"this_property": ["r²SCAN single point with band energies (10 atoms, 196 k-points, bands at 50 k-points): 17 s on 4 vCPUs (AMD EPYC).", "r²SCAN single point with band energies, 8 runs (10 atoms, 196 k-points): from 13 s (bands at 105 k-points) to 36 s (bands at 1,536 k-points) on 16 vCPUs (AMD EPYC), summing to 3.5 min.", "BoltzTraP2, band interpolation and Boltzmann transport, 5 runs (10 atoms, 5 bands): from 4 s (50 irreducible k-points) to 19 s (1,536 irreducible k-points) on 4 vCPUs (AMD EPYC), summing to 43 s.", "Together these used 59 vCPU-minutes."]}}